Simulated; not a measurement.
{"step": "N2* → 2 N*", "face": "NiSi₂(111)", "about": "Part of a network of reactions for the thermal atomic layer deposition of NiSi2 on itself. The slab was cut from the crystal at rev-vdW-DF2's lattice (a = 5.437 Å), and is 10.9 Å thick, with its lowest 50% of atoms held and Si outermost. In rev-vdW-DF2 it had the lowest surface energy of 18 endings of 9 low-index faces that aren't polar, each in its smallest cell, at chemical potentials midway between those of the film's equilibria with its two neighbouring solids. In rev-vdW-DF2's tests of this slab with Cl, CO and an adatom, a finer k-mesh than the energies' moved an energy of adsorption by up to 0.02 eV (2.5%), a wider cell (where the site was the same) by 0.009 eV (1.1%), and more held layers by 0.01 eV (1.2%), where the percentages are of those energies' mean size.", "method": "Plane-wave PAW DFT in our DFT code. rev-vdW-DF2 made the structures and vibrations, from starts that learned potentials proposed, and r²SCAN+rVV10, optB88-vdW and RPBE are single points on those structures. optB88-vdW is close kin to rev-vdW-DF2, so their agreement shows little, and RPBE has no dispersion, so it binds large fragments too weakly. A star marks what is adsorbed. Each fragment is alone in its cell on a clean face, where a film that grows is crowded and rough. Energies are electronic, with no zero-point energy unless they say so. The slab is Ni36Si72, with its lowest 54 atoms held, in a cell of 1.15 nm² by 25 Å, with a dipole correction. Its k-mesh is 2×2 shifted for structures and 3×3 shifted for energies, which are extrapolated from a Gaussian smearing of 0.2 eV. Each energy had a search for lower electronic states. rev-vdW-DF2's also tested for a magnet, and the other methods have spin only where it found one. Wavenumbers are with the slab held still, so by the reduced mass the stretch of a bond to one of its atoms is too low, by up to about half where that atom is much the lighter. Reactants and products are each at their lowest found, and apart, from runs that aren't among those timed here. Free molecules and solids were relaxed in rev-vdW-DF2 too, in cells and meshes of their own, and each method has one cutoff for them and the slab. Atoms count as bonded within 1.22 times the sum of their covalent radii plus 0.1 Å, and hollows of different stacking aren't told apart.", "search": "The learned potential PET-MAD began 18 scans and 40 guesses with the bonds half made, and refined the lowest, which it also tried at 24 other places. Another learned potential climbed from 32 copies of the lowest tops. DFT tried 1 of the lowest paths, and a lower one may exist. Moves between sites and conformers are taken to be faster than the step. One calculator jumped between all these structures, which is the likely cause of any warning on its trajectory's energy.", "known_errors": ["Against 15 barriers of small molecules on Ru, Rh, Ir and NiAl, derived from measurements (three are those of functionals that match molecular beams, one of them RPBE), the mean absolute error was 0.41 eV (46% of the mean size) in rev-vdW-DF2, 0.50 (55%) in r²SCAN+rVV10, 0.35 (39%) in optB88-vdW and 0.16 (18%) in RPBE. On average rev-vdW-DF2 put the 7 from the gas 0.56 eV (77%) too low, the 5 splittings on the surface 0.29 eV (31%) too low and the 3 recombinations 0.28 eV (22%) too high. In rev-vdW-DF2, 29 differences between them of over 0.2 eV (0.87 on average) were 58% off, and 86% had the right sign. So rev-vdW-DF2 missed our pass mark (0.2 eV and 25%, with differences under 50% off and 85% right in sign). RPBE met it. Trends between faces are barely tested. No measured case had a halogen, a precursor or a large ligand, or was on Mo or a silicide.", "A random 162 steps were searched again on PET-MAD alone, about three times as hard and from another seed. In rev-vdW-DF2 its top was over 0.1 eV lower (about 14% of a typical barrier) in 24, and that much higher in 11. Only 10 of the lower ones were converged saddles that lead to the products, and those were at most 0.5 eV lower.", "As a test of the program alone, VASP made r²SCAN+rVV10 single points on the same structures for 1099 steps of smaller fragments without spin. Its barriers differed from our DFT code's by a mean 0.004 eV (0.6% of their mean size), and by at most 0.03."], "outcome": "The top is a saddle that was converged on DFT's forces, with a negative curvature along its mode. DFT relaxations from its two sides gave the structures before and after it. Those could stop at 0.05 eV/Å, so either may be a shelf and no true minimum.", "top_above_the_reactants_eV": {"rev-vdW-DF2": 2.72, "r²SCAN+rVV10": 3.17, "optB88-vdW": 2.58, "RPBE": 3.25, "range": "0.67 eV, 23% of their mean size (0.59 eV without RPBE)"}, "top_above_the_free_molecule_eV": {"rev-vdW-DF2": 2.62, "r²SCAN+rVV10": 3.08, "optB88-vdW": 2.45, "RPBE": 3.29, "range": "0.84 eV, 29% of their mean size (0.63 eV without RPBE)", "signs": "agree"}, "reaction_energy_eV": {"rev-vdW-DF2": 1.18, "r²SCAN+rVV10": 1.62, "optB88-vdW": 0.97, "RPBE": 1.7, "range": "0.73 eV, 53% of their mean size (0.65 eV without RPBE)", "signs": "agree"}, "rates": {"about": "By transition-state theory, at kT/h over the highest in free energy of the top and the two sides, with no tunnelling, diffusion or count of equivalent paths. Where two fragments meet, a constant is per site, and is to be multiplied by both coverages. The adsorbate's atoms vibrate harmonically on a rigid slab, with imaginary modes and those under 50 cm⁻¹ raised to that, which understates the entropy of what is loosely bound.", "°C": [200, 300, 400], "forward": {"rev-vdW-DF2_zero_point_change_to_the_top_eV": -0.02, "rev-vdW-DF2_prefactor_over_the_top_at_300_°C_per_s": "2.8e+09", "log10_rate_constant_per_s": {"rev-vdW-DF2": [-19.2, -14.3, -10.8], "r²SCAN+rVV10": [-24.1, -18.3, -14.2], "optB88-vdW": [-17.8, -13.1, -9.8], "RPBE": [-24.9, -19.0, -14.8], "range": [7.1, 5.9, 5.0], "range_without_RPBE": [6.3, 5.2, 4.4]}}, "backward": {"rev-vdW-DF2_zero_point_change_to_the_top_eV": -0.03, "rev-vdW-DF2_prefactor_over_the_top_at_300_°C_per_s": "7.3e+12", "log10_rate_constant_per_s": {"rev-vdW-DF2": [-3.2, -0.4, 1.6], "r²SCAN+rVV10": [-3.4, -0.6, 1.5], "optB88-vdW": [-4.1, -1.1, 1.0], "RPBE": [-3.3, -0.5, 1.5], "range": [0.9, 0.7, 0.6], "range_without_RPBE": [0.9, 0.7, 0.6]}}, "from_the_gas": {"about": "Of an ideal gas that is trapped at every collision, and then either leaves or takes this step, on 15 sites a nm².", "collisions_per_site_and_s_at_10_Pa": [15000.0, 14000.0, 13000.0], "log10_chance_per_collision": {"rev-vdW-DF2": [-31.6, -26.7, -23.2], "r²SCAN+rVV10": [-36.5, -30.7, -26.6], "optB88-vdW": [-29.8, -25.2, -22.0], "RPBE": [-38.7, -32.6, -28.2], "range": [8.9, 7.4, 6.2], "range_without_RPBE": [6.7, 5.5, 4.6]}}}, "in_rev-vdW-DF2": {"apart": {"N2*": "no bond to the slab", "N*": "N to 1 Ni and 2 Si"}, "along_the_path": {"before": {"eV_against_the_top_on_the_structures_mesh": -1.01, "parting_N1–N2_Å": 1.38, "bonded": "N to 1 Ni and 1 Si; N to 2 Si"}, "top": {"eV_against_the_top_on_the_structures_mesh": 0.0, "parting_N1–N2_Å": 1.95, "bonded": "N to 1 Ni and 2 Si; N to 2 Si"}, "after": {"eV_against_the_top_on_the_structures_mesh": -1.47, "parting_N1–N2_Å": 3.55, "bonded": "N to 1 Ni and 2 Si (×2)"}}, "at_the_top": {"bonds_to_the_slab_Å": {"N1–Si(s)": [1.81, 1.97], "N1–Ni(s)": [2.02], "N2–Si(s)": [1.78, 1.8]}, "bader_charge_e": -2.94, "bader_charges_e": {"N1": -1.4, "N2": -1.54}, "work_function_eV": {"clean": 4.74, "with_it": 5.01}, "d_band_centre_of_the_bonded_atoms_when_clean_eV": -2.67, "largest_move_of_a_slab_atom_Å": 1.64, "wavenumbers_cm-1": "466i 287 403 487 539 594", "structure_Å": "N1 0.00 0.00 0.87; N2 -1.22 -1.45 1.33; Ni(s) -0.50 -0.03 -1.09; Si(s) 1.36 -0.93 0.11; Si(s) -0.35 1.85 0.28; Si(s) -2.32 -1.17 -0.05; Si(s) -0.64 -3.07 0.82"}}, "notes": ["No barrier was sought between the gas and its adsorbed state."], "notes_on_the_results": {"doubts": ["The top moves an atom of the slab by 1.64 Å, so it doesn't simply lie on the face as that was cut."]}, "run_times": ["a search for a fragment's poses with the learned potential PET-MAD (110 atoms): 357 s on 16 vCPUs (AMD EPYC).", "a search for a step's saddles with the learned potential PET-MAD (110 atoms): 1,068 s on 16 vCPUs (AMD EPYC).", "rev-vdW-DF2 search for a saddle and its ends in our DFT code, with the learned potential PET-MAD choosing the steps (110 atoms): 386 s on 16 vCPUs (AMD EPYC).", "rev-vdW-DF2 relaxation of a slab in our DFT code (108 atoms): 33 s on 16 vCPUs (AMD EPYC).", "rev-vdW-DF2 single point on a slab in our DFT code, with a search for lower electronic states, 3 runs (108 to 110 atoms): 17 to 366 s each on 16 vCPUs (AMD EPYC).", "r²SCAN+rVV10 single point on a slab in our DFT code, with a search for lower electronic states, 2 runs (108 to 110 atoms): 141 to 147 s each on 16 vCPUs (AMD EPYC).", "optB88-vdW single point on a slab in our DFT code, with a search for lower electronic states, 2 runs (108 to 110 atoms): 29 to 45 s each on 16 vCPUs (AMD EPYC).", "RPBE single point on a slab in our DFT code, with a search for lower electronic states, 2 runs (108 to 110 atoms): 35 to 36 s each on 16 vCPUs (AMD EPYC).", "searches for saddles and their ends with a learned potential, and not DFT (110 atoms): 18 s on one shared H100.", "rev-vdW-DF2 force constants of an adsorbate by finite differences in our DFT code (110 atoms): 186 s on 16 vCPUs (AMD EPYC)."]}